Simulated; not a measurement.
{"formula": "C8H8O", "space_group": "P2_1/c", "property": "electric field gradients and quadrupole couplings", "method": {"name": "r²SCAN+rVV10", "program": "dft", "known_error": "In our tests on 74 crystals, 83 quadrupole couplings of various elements lay typically 10% from the measured ones, and within 25% four times in five, though small ones can be far off."}, "notes": ["The gradients are for atoms at rest. Vzz is the tensor's principal value of largest size. A coupling is the size of eQVzz/h, for the isotope's tabulated quadrupole moment Q (Stone, IAEA, INDC(NDS)-0833, 2021). A site's number counts its element's sites in the structure's order.", "Our tests had no ²H. Where water or a CH₃, NH₃ or NH₄ group turns, a measured coupling is an average, and can be far smaller.", "The remaining notes are on the crystal's structure and ground state.", "In a crystal of molecules, the gap in r²SCAN+rVV10 was typically 35 to 45% narrower than by G₀W₀ in our tests."], "values": {"sites": {"C1": {"Vzz_1e21_V_per_m2": 2.43, "asymmetry": 0.38}, "C2": {"Vzz_1e21_V_per_m2": 3.31, "asymmetry": 0.11}, "C3": {"Vzz_1e21_V_per_m2": 5.2, "asymmetry": 0.17}, "C4": {"Vzz_1e21_V_per_m2": 3.63, "asymmetry": 0.1}, "C5": {"Vzz_1e21_V_per_m2": 0.75, "asymmetry": 0.65}, "C6": {"Vzz_1e21_V_per_m2": 2.99, "asymmetry": 0.1}, "C7": {"Vzz_1e21_V_per_m2": 3.06, "asymmetry": 0.13}, "C8": {"Vzz_1e21_V_per_m2": 3.64, "asymmetry": 0.03}, "H1": {"Vzz_1e21_V_per_m2": 2.86, "asymmetry": 0.06, "isotope": "2H", "quadrupole_coupling_size_MHz": 0.197, "highest_NQR_line_MHz": 0.151}, "H2": {"Vzz_1e21_V_per_m2": 2.84, "asymmetry": 0.03, "isotope": "2H", "quadrupole_coupling_size_MHz": 0.196, "highest_NQR_line_MHz": 0.149}, "H3": {"Vzz_1e21_V_per_m2": 2.77, "asymmetry": 0.03, "isotope": "2H", "quadrupole_coupling_size_MHz": 0.191, "highest_NQR_line_MHz": 0.145}, "H4": {"Vzz_1e21_V_per_m2": 2.67, "asymmetry": 0.03, "isotope": "2H", "quadrupole_coupling_size_MHz": 0.185, "highest_NQR_line_MHz": 0.14}, "H5": {"Vzz_1e21_V_per_m2": 2.87, "asymmetry": 0.07, "isotope": "2H", "quadrupole_coupling_size_MHz": 0.198, "highest_NQR_line_MHz": 0.152}, "H6": {"Vzz_1e21_V_per_m2": 2.83, "asymmetry": 0.03, "isotope": "2H", "quadrupole_coupling_size_MHz": 0.195, "highest_NQR_line_MHz": 0.148}, "H7": {"Vzz_1e21_V_per_m2": 2.92, "asymmetry": 0.05, "isotope": "2H", "quadrupole_coupling_size_MHz": 0.201, "highest_NQR_line_MHz": 0.154}, "H8": {"Vzz_1e21_V_per_m2": 2.7, "asymmetry": 0.05, "isotope": "2H", "quadrupole_coupling_size_MHz": 0.187, "highest_NQR_line_MHz": 0.142}, "O": {"Vzz_1e21_V_per_m2": -17.9, "asymmetry": 0.24, "Vzz_axis": "at 89° to its shortest bond (to C)", "isotope": "17O", "quadrupole_coupling_size_MHz": 11.1, "highest_NQR_line_MHz": 3.3}}}, "structure": {"cell": {"a": 8.498, "b": 8.535, "c": 9.062, "beta": 110.51}, "sites": [["C", "4e", 0.0465, 0.1792, 0.1262], ["C", "4e", 0.113, 0.0517, 0.2255], ["C", "4e", 0.1375, 0.7013, 0.4547], ["C", "4e", 0.1556, 0.2087, 0.6027], ["C", "4e", 0.2562, 0.5897, 0.4198], ["C", "4e", 0.2857, 0.0366, 0.2992], ["C", "4e", 0.3276, 0.224, 0.677], ["C", "4e", 0.3934, 0.1485, 0.2753], ["H", "4e", 0.0301, 0.5355, 0.7457], ["H", "4e", 0.1036, 0.1092, 0.5271], ["H", "4e", 0.2301, 0.0315, 0.9428], ["H", "4e", 0.2402, 0.5972, 0.2948], ["H", "4e", 0.3354, 0.5623, 0.8767], ["H", "4e", 0.385, 0.6191, 0.4917], ["H", "4e", 0.4111, 0.1361, 0.6589], ["H", "4e", 0.4715, 0.6384, 0.1667], ["O", "4e", 0.1897, 0.6878, 0.0445]], "relaxed_in": "r²SCAN+rVV10", "starting_structure": "a measured one from the Crystallography Open Database"}, "ground_state": {"method": "r²SCAN+rVV10", "program": "dft", "energy_above_hull_meV_per_atom": 159, "magnetic_order": "none"}, "notes_on_the_results": {"notes": ["By Löwdin's projections, O's p orbital along the axis of Vzz holds 1.86 electrons, and the two across it 1.44 each on average. These counts move charge from anions to cations, so they compare only between sites with like neighbours, and to about 0.03 electron. In our tests such counts followed large changes of a gradient, but not always those of about 10%.", "The remaining notes are on the crystal's structure and ground state.", "Its volume ends 6% smaller than in the measured structure from which it began. The calculation leaves out thermal and zero-point expansion."]}, "run_times": {"this_property": ["r²SCAN+rVV10 single point with electric field gradients (68 atoms, 72 k-points): 14 s on 16 vCPUs (AMD EPYC).", "r²SCAN+rVV10 single point (68 atoms, 72 k-points): 24 s on 16 vCPUs (AMD EPYC).", "Together these used 10 vCPU-minutes."]}}